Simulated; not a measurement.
{"formula": "SiP2O7", "space_group": "P2_1/c", "property": "surface energy and band edges", "of": {"face": "(1 0 0)", "termination": "2 O, with O at 0.54 Å and O at 0.78 Å beneath it as cut"}, "method": {"name": "r²SCAN on a slab, with HSE06 for the band edges that are marked so", "program": "dft", "known_error": "In our tests on ten faces, ionisation energies were on average 0.4 eV off in HSE06 and 0.8 in r²SCAN, and up to 1.1 and 1.7 too low (MgO), and seven faces' affinities 0.3 and 0.4 eV off on average, and up to 0.9 and 1.2; the surface energy is untested."}, "notes": ["The band edges are the crystal's own, and leave out the face's states in the gap.", "The cut breaks 4.3 P–O (1.51 Å) and 4.3 Si–O (1.74 Å) bonds per nm², for the two new faces together.", "The slab is bare and stoichiometric. A learned potential (PET-OMat) chose its cut and starting positions, from which r²SCAN relaxed it, with its middle held. A reconstruction may have been missed.", "The remaining notes are on the crystal's structure and ground state.", "The gap in r²SCAN is typically 20 to 30% too narrow, by our tests."], "caution": "Some of these results are doubtful; see the notes after them.", "values": {"surface_energy_J_per_m2": 0.95, "ionisation_energy_eV": 9.36, "electron_affinity_eV": 2.35, "ionisation_energy_hse06_eV": 10.27, "electron_affinity_hse06_eV": 2.02, "gap_at_face_eV": 5.57, "filled_surface_states_above_valence_top_eV": 0.79, "empty_surface_states_below_conduction_bottom_eV": 0.65, "tensile_surface_stress_averaged_over_directions_N_per_m": 0.8, "outer_atoms_move_out_from_slab_middle_A": {"O": {"least": -0.72, "greatest": 0.32}}}, "structure": {"cell": {"a": 4.743, "b": 6.336, "c": 14.761, "beta": 90.08}, "sites": [["Si", "4e", 0.2501, 0.0827, 0.1352], ["P", "4e", 0.2544, 0.1912, 0.9274], ["P", "4e", 0.2616, 0.6057, 0.8316], ["O", "4e", 0.048, 0.7415, 0.3685], ["O", "4e", 0.0506, 0.634, 0.5913], ["O", "4e", 0.1631, 0.0071, 0.2472], ["O", "4e", 0.2879, 0.0634, 0.4107], ["O", "4e", 0.339, 0.1678, 0.0253], ["O", "4e", 0.4509, 0.2049, 0.6796], ["O", "4e", 0.4552, 0.0821, 0.863]], "relaxed_in": "r²SCAN", "starting_structure": "a measured one from the Crystallography Open Database", "slab": {"atoms": 200, "thickness_A": 23.7, "surface_cell": {"a": 6.34, "b": 14.76, "gamma": 90.0}}}, "ground_state": {"method": "r²SCAN", "program": "dft", "energy_above_hull_meV_per_atom": 0, "magnetic_order": "none"}, "notes_on_the_results": {"notes": ["Relaxing forms new P–O bonds of 1.64 Å in place of severed ones.", "It moves O atoms by up to 2.0 Å, so the values are of a face that has rearranged, and may no longer end as it was cut.", "The face's states suggest that broken Si–O and P–O bonds are left dangling, and a face that rebonds can have a far lower energy and other band edges.", "The gap is wider than any in our tests, so the band edges may be off by more than in those."]}, "run_times": {"this_property": ["The learned potential PET-OMat, first guess at the structure, which DFT may not use (40 atoms): 11 s on 4 vCPUs (AMD EPYC).", "The learned potential PET-OMat, screening and relaxations of candidate slabs, 4 runs: from 3.9 min (at most 128 atoms, 1 face) to 15 min (at most 128 atoms, 12 faces) on 16 vCPUs, summing to 34 min.", "r²SCAN relaxation in a fixed cell, 8 runs (cell with vacuum): from 21 s (40 atoms, 12 k-points, 5 steps) to 2.2 min (120 atoms, 6 k-points, 6 steps) on 16 vCPUs, summing to 8.4 min.", "r²SCAN single point, 13 runs: from 7 s (40 atoms, 20 k-points, cell with vacuum) to 3.2 min (200 atoms, 6 k-points, cell with vacuum) on 16 vCPUs, summing to 12 min.", "r²SCAN single point, 2 runs (40 atoms, 6 k-points, cell with vacuum): 29 to 31 s each on 4 vCPUs (Intel Xeon).", "r²SCAN single point with band energies, 4 runs (cell with vacuum): from 31 s (80 atoms, 20 k-points, bands at 29 k-points) to 5.0 min (200 atoms, 6 k-points, bands at 17 k-points) on 16 vCPUs, summing to 11 min.", "r²SCAN single point with band energies, 2 runs (40 atoms, 18 k-points, bands at 1 k-point): 20 s each on 4 vCPUs (Intel Xeon).", "HSE06 single point with band energies (40 atoms, 18 k-points, bands at 2 k-points): 15 s on 16 vCPUs (AMD EPYC).", "HSE06 single point, 4 runs (cell with vacuum): from 39 s (40 atoms, 6 k-points) to 2.2 min (120 atoms, 2 k-points) on 16 vCPUs (Intel Xeon), summing to 5.4 min.", "Together these used 19 vCPU-hours.", "These runs were for 4 cuts of its faces together."]}}